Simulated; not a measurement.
{"formula": "BaCuPuTe3", "space_group": "Cmcm", "property": "Bader charges", "method": {"name": "r²SCAN+rVV10, with Bader's analysis of the density", "program": "our DFT code", "known_error": "In our tests on over 100 crystals, our DFT code's and VASP's mean charges of an element differed by 0.01 e in the median, and by about 0.3 e at most, in perchlorates, where our DFT code's match a calculation with all the electrons."}, "notes": ["A Bader charge is not an oxidation state: in a salt it's usually smaller, and in an alloy it also counts how the atoms share the space.", "Our own script averages the atoms' charges, and gives any maximum of the density on a bond between two like atoms of a non-metal or metalloid to those atoms.", "The values leave out spin–orbit coupling.", "The remaining notes are on the crystal's structure and ground state.", "A partly filled 5f shell has several states in r²SCAN, and a calculation can end in one that is up to 0.1 eV per atom above the lowest, with another gap and another ranking of the magnetic orders.", "Spin–orbit coupling, which is left out, splits the 5f bands of plutonium, and may change the band gap markedly.", "r²SCAN+rVV10 can choose the wrong magnetic order, or give one to a crystal that really has none."], "caution": "The crystal's structure or ground state is in some doubt; see the notes after the results.", "structure": {"cell": {"a": 4.452, "b": 14.832, "c": 11.542}, "sites": [["Ba", "4c", 0, 0.2517, 0.25], ["Cu", "4c", 0, 0.534, 0.25], ["Pu", "4a", 0, 0, 0], ["Te", "4c", 0, 0.9303, 0.25], ["Te", "8f", 0, 0.3611, 0.5658]], "relaxed_in": "r²SCAN+rVV10", "starting_structure": "a calculated one from the Alexandria database"}, "values": {"mean_charges_e": {"Ba": 1.41, "Cu": 0.16, "Pu": 1.57, "Te": -1.05}, "mean_basin_volumes_Å3": {"Ba": 28.4, "Cu": 16.6, "Pu": 22.4, "Te": 41.1}}, "ground_state": {"method": "r²SCAN+rVV10", "program": "our DFT code", "energy_above_hull_meV_per_atom": 0, "magnetic_order": "antiferromagnetic"}, "notes_on_the_results": {"notes": ["The remaining notes are on the crystal's structure and ground state.", "The ground state's moments on plutonium are the spins alone, without the orbital moments that spin–orbit coupling brings. The real moments on plutonium, and their order, may be quite different, or they may vanish.", "In r²SCAN+rVV10, a gap as narrow as this crystal's is often half the real one, or less."]}, "run_times": {"this_property": ["Our DFT code, r²SCAN+rVV10 single point with Bader charges (24 atoms, 60 k-points, spin-polarised): 4.5 min on 16 vCPUs (Intel Xeon)."]}}